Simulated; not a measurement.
{"formula": "Sc2PdSi3", "space_group": "P6/mmm", "property": "relaxed structure and formation energy", "method": {"name": "r²SCAN", "program": "dft", "known_error": "On alloys and other crystals with few anions or none in our tests, it missed measured formation enthalpies by 0.05 eV per atom and volumes by 1.5% on average. Its competing phases and elements may have used any of our builds. Put on one zero, their energies agreed within 0.13 meV per atom in nine of ten, but about one magnetic run in fifty ended in another state."}, "notes": ["A learned potential took the relaxation's first steps, and DFT finished it. No distortion of lower symmetry was looked for, except any that an order of spins or orbitals brings, so the crystal may be unstable against one.", "The hull is built from a list of measured and predicted phases of these elements, in the same method. Most of those were relaxed by a learned potential and then loosely by DFT, which in a few left the potential's cell as it was.", "In our tests the cohesive energies of 22 transition metals missed by 0.4 eV per atom on average, and a compound carries its elements' errors in proportion.", "The states at the Fermi level are averaged over about 0.1 eV.", "A label such as Sc1 counts that element's sites, in the structure's order.", "The formation energy is relative to hcp Sc (ferromagnetic in r²SCAN, unlike the real metal; the moments lower that metal by about 40 meV per Sc atom), fcc Pd (ferromagnetic in r²SCAN, unlike the real metal; the moments lower that metal by about 10 meV per Pd atom) and diamond Si."], "values": {"formation_energy_eV_per_atom": -0.791, "energy_above_hull_meV_per_atom": 46, "cohesive_energy_eV_per_atom": 5.15, "band_gap_eV": 0.0, "states_at_fermi_level_per_eV_per_atom": 0.46, "unenhanced_sommerfeld_coefficient_mJ_per_K2_per_mol_of_atoms": 1.08, "density_g_per_cm3": 4.52, "volume_Å3_per_atom": 17.19, "magnetic_order": "none", "dimensions_of_bonding": 3, "is_polar": false, "nearest_neighbours_Å": {"Si–Si": 2.29, "Pd–Si": 2.32, "Sc–Si": 2.96, "Sc–Pd": 2.97}, "neighbours": {"Sc1": "12 Si at 2.96 Å", "Sc2": "4 Pd at 2.97 Å and 8 Si at 2.97 Å", "Pd": "3 Si at 2.32 Å and 6 Sc at 2.97 Å", "Si": "2 Si at 2.29 Å, 1 Pd at 2.32 Å and 6 Sc (2 at 2.96 and 4 at 2.97 Å)"}, "shortest_distances_of_other_pairs_Å": {"Sc–Sc": 3.73, "Pd–Pd": 3.73}, "lowest_mixture_of_other_formulas": [{"formula": "Sc5Pd4Si6", "space_group": "Immm", "share_of_atoms": 0.625, "formation_energy_eV_per_atom": -0.992}, {"formula": "ScSi", "space_group": "Cmcm", "share_of_atoms": 0.25, "formation_energy_eV_per_atom": -0.87, "structure_is_from": "the Materials Project"}, {"formula": "Si", "share_of_atoms": 0.125}], "energy_above_that_mixture_meV_per_atom": 46}, "structure": {"cell": {"a": 7.99, "c": 3.73}, "sites": [["Sc", "1a", 0, 0, 0], ["Sc", "3f", 0.5, 0, 0], ["Pd", "2d", "1/3", "2/3", 0.5], ["Si", "6m", 0.1657, 0.3314, 0.5]], "relaxed_in": "r²SCAN", "before_relaxation": {"source": "a guess, made by putting other elements into another crystal's structure, and relaxing or resizing it with learned potentials", "space_group": "P6/mmm", "cell": {"a": 7.995, "c": 3.703}, "sites": [["Sc", "1a", 0, 0, 0], ["Sc", "3f", 0.5, 0, 0], ["Pd", "2d", "1/3", "2/3", 0.5], ["Si", "6m", 0.1658, 0.3316, 0.5]]}}, "notes_on_the_results": {"notes": ["Learned potentials relaxed some other structures of this formula and put them higher, and DFT didn't calculate them, so one may still be lower. The nearest is in space group Pmm2, and is estimated to lie about 35 meV per atom higher.", "The relaxed crystal is itself among the listed phases, one built by analogy with a form of Y₂PdSi₃.", "No lower state came from starting with parallel or opposed spins."]}, "run_times": {"relaxation_and_ground_state": ["The learned potential PET-MAD, first guess at the structure, which DFT may not use (12 atoms): 17 s on 4 vCPUs (Intel Xeon).", "r²SCAN single point, 8 runs (12 atoms): from 9 s (360 k-points, light settings) to 31 s (250 k-points, spin-polarised, light settings) on 4 vCPUs, summing to 2.1 min.", "r²SCAN single point, 5 runs (spin-polarised, light settings): from 8 s (12 atoms, 250 k-points) to 29 s (24 atoms, 180 k-points) on 16 vCPUs (AMD EPYC), summing to 68 s.", "r²SCAN relaxation (12 atoms, 250 k-points, 6 steps): 7 s on 16 vCPUs (AMD EPYC).", "r²SCAN single point with band energies (12 atoms, 275 k-points, bands at 132 k-points): 8 s on 16 vCPUs (AMD EPYC).", "Together these used 32 vCPU-minutes."]}}